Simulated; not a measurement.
{"step": "CCH2CH2CCCHCHC* + O* → CCHCH2CCCHCHC* + OH*", "face": "Ru(0001)", "about": "Part of a network of reactions for the thermal atomic layer deposition of Ru on itself. The slab was cut from the crystal at rev-vdW-DF2's lattice (a = 2.711, c = 4.276 Å), and is 6.4 Å thick, with its lowest 50% of atoms held. In rev-vdW-DF2's tests of this slab with Cl, CO and an adatom, a finer k-mesh than the energies' moved an energy of adsorption by up to 0.01 eV (0.5%), a wider cell (where the site was the same) by 0.01 eV (0.6%), and more held layers by 0.07 eV (3.3%), where the percentages are of those energies' mean size.", "method": "Plane-wave PAW DFT in our DFT code. rev-vdW-DF2 made the structures and vibrations, from starts that learned potentials proposed, and r²SCAN+rVV10, optB88-vdW and RPBE are single points on those structures. optB88-vdW is close kin to rev-vdW-DF2, so their agreement shows little, and RPBE has no dispersion, so it binds large fragments too weakly. A star marks what is adsorbed. Each fragment is alone in its cell on a clean face, where a film that grows is crowded and rough. Energies are electronic, with no zero-point energy unless they say so. The slab is Ru64, with its lowest 32 atoms held, in a cell of 1.02 nm² by 22.5 Å, with a dipole correction. Its k-mesh is 2×2 shifted for structures and 3×3 shifted for energies, which are extrapolated from a Gaussian smearing of 0.2 eV. Each energy had a search for lower electronic states. rev-vdW-DF2's also tested for a magnet, and the other methods have spin only where it found one. Wavenumbers are with the slab held still, so by the reduced mass the stretch of a bond to one of its atoms is too low, by up to about half where that atom is much the lighter. Reactants and products are each at their lowest found, and apart, from runs that aren't among those timed here. Atoms count as bonded within 1.22 times the sum of their covalent radii plus 0.1 Å, and hollows of different stacking aren't told apart.", "search": "The learned potential PET-MAD began 18 scans and 40 guesses with the bonds half made, and refined the lowest, which it also tried at 24 other places. Another learned potential climbed from 32 copies of the lowest tops. DFT tried 2 of the lowest paths, and a lower one may exist. Moves between sites and conformers are taken to be faster than the step. One calculator jumped between all these structures, which is the likely cause of any warning on its trajectory's energy.", "known_errors": ["Against 15 barriers of small molecules on Ru, Rh, Ir and NiAl, derived from measurements (three are those of functionals that match molecular beams, one of them RPBE), the mean absolute error was 0.41 eV (46% of the mean size) in rev-vdW-DF2, 0.50 (55%) in r²SCAN+rVV10, 0.35 (39%) in optB88-vdW and 0.16 (18%) in RPBE. On average rev-vdW-DF2 put the 7 from the gas 0.56 eV (77%) too low, the 5 splittings on the surface 0.29 eV (31%) too low and the 3 recombinations 0.28 eV (22%) too high. In rev-vdW-DF2, 29 differences between them of over 0.2 eV (0.87 on average) were 58% off, and 86% had the right sign. So rev-vdW-DF2 missed our pass mark (0.2 eV and 25%, with differences under 50% off and 85% right in sign). RPBE met it. Trends between faces are barely tested. No measured case had a halogen, a precursor or a large ligand, or was on Mo or a silicide.", "A random 162 steps were searched again on PET-MAD alone, about three times as hard and from another seed. In rev-vdW-DF2 its top was over 0.1 eV lower (about 14% of a typical barrier) in 24, and that much higher in 11. Only 10 of the lower ones were converged saddles that lead to the products, and those were at most 0.5 eV lower.", "As a test of the program alone, VASP made r²SCAN+rVV10 single points on the same structures for 1099 steps of smaller fragments without spin. Its barriers differed from our DFT code's by a mean 0.004 eV (0.6% of their mean size), and by at most 0.03."], "outcome": "The top is a saddle that was converged on DFT's forces, with a negative curvature along its mode. DFT relaxations from its two sides gave the structures before and after it. Those could stop at 0.05 eV/Å, so either may be a shelf and no true minimum.", "top_above_the_reactants_eV": {"rev-vdW-DF2": 1.65, "r²SCAN+rVV10": 1.8, "optB88-vdW": 1.75, "RPBE": 1.75, "range": "0.15 eV, 9% of their mean size (0.15 eV without RPBE)"}, "reaction_energy_eV": {"rev-vdW-DF2": 0.59, "r²SCAN+rVV10": 0.6, "optB88-vdW": 0.62, "RPBE": 0.68, "range": "0.09 eV, 14% of their mean size (0.03 eV without RPBE)", "signs": "agree"}, "rates": {"about": "By transition-state theory, at kT/h over the highest in free energy of the top and the two sides, with no tunnelling, diffusion or count of equivalent paths. Where two fragments meet, a constant is per site, and is to be multiplied by both coverages. The adsorbate's atoms vibrate harmonically on a rigid slab, with imaginary modes and those under 50 cm⁻¹ raised to that, which understates the entropy of what is loosely bound.", "°C": [200, 300, 400], "forward": {"rev-vdW-DF2_zero_point_change_to_the_top_eV": -0.21, "rev-vdW-DF2_prefactor_over_the_top_at_300_°C_per_s": "1.1e+13", "log10_rate_constant_per_s": {"rev-vdW-DF2": [-2.4, 0.4, 2.3], "r²SCAN+rVV10": [-4.0, -0.9, 1.2], "optB88-vdW": [-3.4, -0.5, 1.6], "RPBE": [-3.4, -0.4, 1.6], "range": [1.6, 1.3, 1.1], "range_without_RPBE": [1.6, 1.3, 1.1]}}, "backward": {"rev-vdW-DF2_zero_point_change_to_the_top_eV": -0.19, "rev-vdW-DF2_prefactor_over_the_top_at_300_°C_per_s": "4.8e+12", "log10_rate_constant_per_s": {"rev-vdW-DF2": [3.4, 5.0, 6.2], "r²SCAN+rVV10": [1.9, 3.8, 5.2], "optB88-vdW": [2.7, 4.4, 5.7], "RPBE": [3.3, 5.0, 6.2], "range": [1.5, 1.2, 1.0], "range_without_RPBE": [1.5, 1.2, 1.0]}}}, "in_rev-vdW-DF2": {"apart": {"CCH2CH2CCCHCHC*": "C to 3 Ru (×2); C to 1 Ru (×2); C to 2 Ru (×2)", "O*": "O to 3 Ru", "CCHCH2CCCHCHC*": "C to 3 Ru (×2); C to 1 Ru (×2); C to 2 Ru (×2)", "OH*": "O to 3 Ru"}, "along_the_path": {"before": {"eV_against_the_top_on_the_structures_mesh": -1.44, "parting_C11–H13_Å": 1.1, "forming_H13–O15_Å": 2.52, "bonded": "C to 3 Ru (×4); C to 1 Ru (×2); O to 3 Ru"}, "top": {"eV_against_the_top_on_the_structures_mesh": 0.0, "parting_C11–H13_Å": 1.56, "forming_H13–O15_Å": 1.16, "bonded": "C to 3 Ru (×4); C to 1 Ru (×2); O to 3 Ru"}, "after": {"eV_against_the_top_on_the_structures_mesh": -0.29, "parting_C11–H13_Å": 3.03, "forming_H13–O15_Å": 0.98, "bonded": "C to 3 Ru (×4); C to 1 Ru (×2); O to 3 Ru"}}, "at_the_top": {"bonds_to_the_slab_Å": {"C1–Ru(s)": [2.0, 2.05, 2.05], "C2–Ru(s)": [2.34], "C4–Ru(s)": [2.31], "C6–Ru(s)": [2.08, 2.13, 2.3], "C7–Ru(s)": [2.13, 2.24, 2.27], "C14–Ru(s)": [2.01, 2.08, 2.09], "O15–Ru(s)": [2.08, 2.12, 2.27]}, "own_bonds_Å": {"C1–C2": 1.43, "C2–C4": 1.47, "C4–C6": 1.45, "C6–C7": 1.44, "C7–C8": 1.53, "C8–C11": 1.53, "C11–C14": 1.43, "H13–O15": 1.16}, "bader_charge_e": -2.17, "bader_charges_e": {"C1": -0.51, "C2": -0.07, "C4": -0.08, "C6": -0.36, "C7": -0.29, "C8": 0.06, "C11": -0.13, "C14": -0.48, "O15": -0.96}, "work_function_eV": {"clean": 5.3, "with_it": 4.45}, "d_band_centre_of_the_bonded_atoms_when_clean_eV": -1.46, "largest_move_of_a_slab_atom_Å": 0.12, "wavenumbers_cm-1": "1233i 138 165 222 227 263 278 336 342 353 392 431 435 451 474 496 501 516 583 591 676 729 754 808 821 874 907 969 1022 1095 1111 1129 1138 1200 1219 1272 1280 1323 1328 1377 2869 2925 2985 3037 3055", "structure_Å": "C1 0.00 0.00 1.33; C2 -0.65 0.93 2.19; H3 -0.11 1.53 2.94; C4 -2.11 0.89 2.21; H5 -2.67 1.45 2.97; C6 -2.68 -0.26 1.52; C7 -2.78 -1.69 1.62; C8 -2.76 -2.53 2.89; H9 -1.75 -2.40 3.35; H10 -3.48 -2.12 3.62; C11 -3.03 -4.01 2.63; H12 -2.93 -4.68 3.50; H13 -4.53 -4.25 2.27; C14 -2.72 -4.51 1.33; O15 -5.37 -4.54 1.54; Ru(s) -1.34 -0.88 0.05; Ru(s) -0.04 1.59 0.03; Ru(s) 1.37 -0.80 0.10; Ru(s) -2.74 1.56 0.10; Ru(s) -4.16 -0.81 0.09; Ru(s) -2.73 -3.03 -0.04; Ru(s) -4.12 -5.48 0.12; Ru(s) -1.35 -5.48 0.09; Ru(s) -5.50 -3.13 0.02; Ru(s) -6.80 -5.46 0.04"}}, "run_times": ["a search for a fragment's poses with the learned potential PET-MAD (78 atoms): 475 s on 16 vCPUs (AMD EPYC).", "a search for a step's saddles with the learned potential PET-MAD (79 atoms): 1,471 s on 16 vCPUs (Intel Xeon).", "rev-vdW-DF2 search for a saddle and its ends in our DFT code, with the learned potential PET-MAD choosing the steps (79 atoms): 1,440 s on 16 vCPUs (Intel Xeon).", "rev-vdW-DF2 relaxation of a slab in our DFT code (64 atoms): 29 s on 16 vCPUs (AMD EPYC).", "rev-vdW-DF2 single point on a slab in our DFT code, with a search for lower electronic states, 3 runs (64 to 79 atoms): 16 to 988 s each on 16 vCPUs (AMD EPYC, Intel Xeon).", "r²SCAN+rVV10 single point on a slab in our DFT code, with a search for lower electronic states, 2 runs (64 to 79 atoms): 130 to 449 s each on 16 vCPUs (AMD EPYC, Intel Xeon).", "optB88-vdW single point on a slab in our DFT code, with a search for lower electronic states, 2 runs (64 to 79 atoms): 32 to 47 s each on 16 vCPUs (AMD EPYC).", "RPBE single point on a slab in our DFT code, with a search for lower electronic states, 2 runs (64 to 79 atoms): 24 to 37 s each on 16 vCPUs (AMD EPYC).", "searches for saddles and their ends with a learned potential, and not DFT (79 atoms): 17 s on one shared H100.", "rev-vdW-DF2 force constants of an adsorbate by finite differences in our DFT code, 3 runs (79 atoms): 411 to 1,252 s each on 16 vCPUs (AMD EPYC, Intel Xeon)."]}